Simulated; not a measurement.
{"formula": "SrAgF5", "space_group": "C2/c", "property": "refractive index and optical absorption", "method": {"name": "r²SCAN by independent particles, moved to HSE06's gap, without excitons, local fields, phonons or spin–orbit coupling", "program": "dft", "known_error": "We have no test on magnets, and in our tests on 54 other crystals with direct gaps over 1.2 eV, it missed the refractive index measured below the gap by 3% on average."}, "notes": ["The onsets share the error of HSE06's gap. We have no test on such magnets, and in our tests on 44 magnetic insulators of 3d metals HSE06 missed the measured gap by 0.7 eV on average.", "The remaining notes are on the crystal's structure and ground state.", "r²SCAN can choose the wrong magnetic order, or give one to a crystal that really has none."], "caution": "Some of these results are doubtful; see the notes after them.", "values": {"refractive_index_at_long_wavelengths": 1.94, "electronic_permittivity": 3.88, "refractive_index_at_589_nm": 2.87, "refractive_index_at_589_nm_by_polarisation": {"perpendicular to the bc plane": 1.82, "along b": 2.17, "along c": 4.62}, "birefringence_at_long_wavelengths": 0.725, "birefringence_at_589_nm": 2.798, "abbe_number": null, "onset_of_direct_absorption_at_1_per_μm_eV": 2.02, "onset_above_band_gap_eV": 0.0, "onset_of_direct_absorption_at_10_per_μm_eV": 2.07, "direct_absorption_at_589_nm_per_μm": 19, "efficiency_of_an_ideal_solar_cell_0.5_μm_thick_by_direct_absorption_percent": 22.1}, "structure": {"cell": {"a": 9.648, "b": 6.857, "c": 8.151, "beta": 115.01}, "sites": [["Ag", "4a", 0, 0, 0], ["Sr", "4e", 0, 0.4555, 0.25], ["F", "4e", 0, 0.0664, 0.25], ["F", "8f", 0.0107, 0.3012, 0.9775], ["F", "8f", 0.2305, 0.0226, 0.6176]], "relaxed_in": "r²SCAN", "starting_structure": "a calculated one from the Alexandria database"}, "ground_state": {"method": "r²SCAN", "program": "dft", "energy_above_hull_meV_per_atom": 72, "magnetic_order": "antiferromagnetic"}, "notes_on_the_results": {"notes": ["Every transition is moved up by 1.60 eV, which makes the least direct gap 2.02 eV, as in HSE06. That is also its band gap.", "The transition across r²SCAN's least direct gap is weak: its Kane energy 2|p|²/m is 0.19 eV, as a mean over polarisations. That is summed over the 2 transitions within about 0.03 eV of the lowest. The first transition at that point whose mean Kane energy is 1 eV or more lies 0.79 eV higher. But absorption is strong just above that gap, so the transition across the least direct gap doesn't describe the edge.", "Some polarisation reaches 1 per μm at 2.02 eV, and at 2.17 eV all of them do, a spread of 0.15 eV. The first polarisation lies along c and the last perpendicular to the bc plane, 90° apart.", "Up to 9 eV, the mean ε₂, smoothed by 0.1 eV, has 5 peaks, of which the lowest in energy and the most prominent are 4.9 at 2.2 eV, 9.3 at 2.9 eV, 3.9 at 4.8 eV and 0.27 at 7.1 eV.", "Light of 589 nm lies above the direct gap, so the index there is the real part of a complex one, which we haven't tested and which can change fast with the wavelength. The mean index doesn't rise from 656 nm to 486, where it is 2.38 and 2.13, so it has no Abbe number.", "The mean indices, the absorption, its onsets and the efficiency are from n and k averaged over the three principal polarisations, whose permittivities are the eigenvalues of the complex tensor. The electronic permittivity is the mean of those eigenvalues in the static limit, and so needn't be the mean index squared. At 589 nm the three polarisations have indices of 1.82, 2.17 and 4.62, and coefficients 4πk/λ of 0.28, 7.6 and 49 per μm. The onsets that are given for single polarisations are for linear ones, which needn't be these. Where the polarisations differ much, a real film or powder can be far from their mean, depending on its grains' size and orientation.", "Sunlight (AM1.5G) offers 14.1 mA/cm² above the band gap of 2.02 eV, of which a film 500 nm thick on a mirror, with no reflection at its front, absorbs 13.9. With only the radiative loss of a perfect absorber with that gap, a film's efficiency would be 22.1%. That is as uncertain as the absorption near the edge.", "At photon energies where a polarisation has a negative ε₁ and an ε₂ under 0.05, it reflects light and hardly absorbs it, so its k counts as zero in the absorption, the onsets and the efficiency.", "The shift exceeds the gap that it corrects, so the strength of the absorption near the edge is uncertain. Where that absorption is strong, the index is uncertain too, even at long wavelengths. In a magnet one shift for all transitions is crude, and those within an ion's own shell, which colour many such crystals, are missing.", "The remaining notes are on the crystal's structure and ground state.", "Against the structure on which the magnetic orders were first compared, the lowest one's relaxation strains the crystal by up to 1.3% and shifts atoms by up to 0.04 Å.", "Without a U, the gap in r²SCAN of a compound with moments on an open d shell can be several times too narrow."]}, "run_times": {"this_property": ["HSE06 single point with band energies (28 atoms, 18 k-points, bands at 10 k-points, spin-polarised): 1.9 min on 16 vCPUs (AMD EPYC).", "r²SCAN single point with independent-particle optics (28 atoms, 96 k-points, 246 bands, k·p interpolation between the k-points, spin-polarised): 3.1 min on 16 vCPUs (AMD EPYC).", "r²SCAN single point with independent-particle optics (28 atoms, 96 k-points, 1 k-point for the optics, 54 empty bands, spin-polarised): 85 s on 16 vCPUs (AMD EPYC).", "Together these used 1.7 vCPU-hours."]}}